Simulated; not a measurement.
{"series": "Responses to fields and strains: Al0.83Sc0.17N with 8 X on cation sites, in a cell of 48 formula units, stress-free", "what_changes": "the element X", "about": "These values are gathered from the members' own records, and the series may have further members that aren't given here. A pair of members is compared in the methods that have both. The methods disagree on it if two put it in opposite orders, each by more than any stated margin, and it's otherwise too close to tell if one is within that margin. Signs are counted likewise. A percentage is null where the mean size is within the margin. Agreement between methods doesn't show that they're right.", "quantities": [{"quantity": "the wurtzite phase's static permittivity along c", "methods_and_checks": ["DFT, for one domain at 0 K, from structures that the learned potential PET-MAD proposed. Each functional has its own relaxations. Against measurements, the static permittivity of stress-free cells in r²SCAN+rVV10 had errors of −35 to +15% (9 values) in AlN and its alloys."], "members": [{"member": "Y", "r²SCAN+rVV10": 12.98, "r²SCAN": 13.01, "PBEsol": 13.9, "LDA": 13.63, "HSE06": 12.87}, {"member": "La", "r²SCAN+rVV10": 14.96, "r²SCAN": 14.98, "PBEsol": 16.34, "LDA": 16.37, "HSE06": 14.5}, {"member": "Lu", "r²SCAN+rVV10": 12.37, "r²SCAN": 12.38, "PBEsol": 13.23, "LDA": 13.0, "HSE06": 12.3}, {"member": "Gd", "r²SCAN+rVV10": 12.98, "r²SCAN": 13.03, "PBEsol": 13.86, "LDA": 13.6, "HSE06": 12.85}, {"member": "In", "r²SCAN+rVV10": 11.26, "r²SCAN": 11.31, "PBEsol": 11.99, "LDA": 11.68, "HSE06": 11.09}, {"member": "Ga", "r²SCAN+rVV10": 11.01, "r²SCAN": 11.05, "PBEsol": 11.71, "LDA": 11.42, "HSE06": 10.9}], "agreement": {"margin": 0.05, "all methods": {"on_each_member's_sign": {"agree": 6, "disagree": 0}, "on_each_pair's_order": {"agree": 14, "disagree": 0, "too_close_to_tell": 1}}, "r²SCAN against r²SCAN+rVV10": {"on_each_member's_sign": {"agree": 6, "disagree": 0}, "on_each_pair's_order": {"agree": 14, "disagree": 0, "too_close_to_tell": 1}, "mean_difference": 0.0333, "mean_absolute_difference_as_percent_of_the_mean_size": 0.3, "mean_absolute_difference_in_changes_between_members_as_percent_of_their_mean_size": 1.2}, "PBEsol against r²SCAN+rVV10": {"on_each_member's_sign": {"agree": 6, "disagree": 0}, "on_each_pair's_order": {"agree": 14, "disagree": 0, "too_close_to_tell": 1}, "mean_difference": 0.912, "mean_absolute_difference_as_percent_of_the_mean_size": 7.2, "mean_absolute_difference_in_changes_between_members_as_percent_of_their_mean_size": 15.6}, "LDA against r²SCAN+rVV10": {"on_each_member's_sign": {"agree": 6, "disagree": 0}, "on_each_pair's_order": {"agree": 14, "disagree": 0, "too_close_to_tell": 1}, "mean_difference": 0.69, "mean_absolute_difference_as_percent_of_the_mean_size": 5.5, "mean_absolute_difference_in_changes_between_members_as_percent_of_their_mean_size": 22.3}, "HSE06 against r²SCAN+rVV10": {"on_each_member's_sign": {"agree": 6, "disagree": 0}, "on_each_pair's_order": {"agree": 14, "disagree": 0, "too_close_to_tell": 1}, "mean_difference": -0.175, "mean_absolute_difference_as_percent_of_the_mean_size": 1.4, "mean_absolute_difference_in_changes_between_members_as_percent_of_their_mean_size": 8.4}}}, {"quantity": "the wurtzite phase's e33, in C/m²", "methods_and_checks": ["DFT, for one domain at 0 K, from structures that the learned potential PET-MAD proposed. Each functional has its own relaxations. Against measurements, the constants e of stress-free cells in r²SCAN+rVV10 had errors of −13 to +24% (14 values) in AlN and its alloys."], "members": [{"member": "Y", "r²SCAN+rVV10": 2.25, "r²SCAN": 2.17, "PBEsol": 2.39, "LDA": 2.49, "HSE06": 2.27}, {"member": "La", "r²SCAN+rVV10": 1.91, "r²SCAN": 1.82, "PBEsol": 2.16, "LDA": 2.35, "HSE06": 1.88}, {"member": "Lu", "r²SCAN+rVV10": 2.28, "r²SCAN": 2.2, "PBEsol": 2.4, "LDA": 2.52, "HSE06": 2.29}, {"member": "Gd", "r²SCAN+rVV10": 2.07, "r²SCAN": 2.0, "PBEsol": 2.2, "LDA": 2.3, "HSE06": 2.08}, {"member": "In", "r²SCAN+rVV10": 1.71, "r²SCAN": 1.65, "PBEsol": 1.74, "LDA": 1.82, "HSE06": 1.7}, {"member": "Ga", "r²SCAN+rVV10": 1.77, "r²SCAN": 1.7, "PBEsol": 1.82, "LDA": 1.91, "HSE06": 1.78}], "agreement": {"margin": 0.015, "all methods": {"on_each_member's_sign": {"agree": 6, "disagree": 0}, "on_each_pair's_order": {"agree": 13, "disagree": 1, "too_close_to_tell": 1}}, "r²SCAN against r²SCAN+rVV10": {"on_each_member's_sign": {"agree": 6, "disagree": 0}, "on_each_pair's_order": {"agree": 15, "disagree": 0}, "mean_difference": -0.075, "mean_absolute_difference_as_percent_of_the_mean_size": 3.8, "mean_absolute_difference_in_changes_between_members_as_percent_of_their_mean_size": 4.3}, "PBEsol against r²SCAN+rVV10": {"on_each_member's_sign": {"agree": 6, "disagree": 0}, "on_each_pair's_order": {"agree": 14, "disagree": 0, "too_close_to_tell": 1}, "mean_difference": 0.12, "mean_absolute_difference_as_percent_of_the_mean_size": 6.0, "mean_absolute_difference_in_changes_between_members_as_percent_of_their_mean_size": 31.0}, "LDA against r²SCAN+rVV10": {"on_each_member's_sign": {"agree": 6, "disagree": 0}, "on_each_pair's_order": {"agree": 14, "disagree": 1}, "mean_difference": 0.233, "mean_absolute_difference_as_percent_of_the_mean_size": 11.7, "mean_absolute_difference_in_changes_between_members_as_percent_of_their_mean_size": 44.0}, "HSE06 against r²SCAN+rVV10": {"on_each_member's_sign": {"agree": 6, "disagree": 0}, "on_each_pair's_order": {"agree": 15, "disagree": 0}, "mean_difference": 0.00167, "mean_absolute_difference_as_percent_of_the_mean_size": 0.8, "mean_absolute_difference_in_changes_between_members_as_percent_of_their_mean_size": 7.0}}}, {"quantity": "the wurtzite phase's d33 with its plane clamped, in pm/V", "methods_and_checks": ["DFT, for one domain at 0 K, from structures that the learned potential PET-MAD proposed. Each functional has its own relaxations. Against measurements, the constants d of stress-free cells in r²SCAN+rVV10 had errors of −22 to +28% (9 values) in AlN and its alloys."], "members": [{"member": "Y", "r²SCAN+rVV10": 10.03, "r²SCAN": 9.64, "PBEsol": 11.86, "LDA": 11.94, "HSE06": 10.27}, {"member": "La", "r²SCAN+rVV10": 8.2, "r²SCAN": 7.76, "PBEsol": 10.37, "LDA": 11.13, "HSE06": 8.03}, {"member": "Lu", "r²SCAN+rVV10": 10.22, "r²SCAN": 9.77, "PBEsol": 11.94, "LDA": 12.18, "HSE06": 10.37}, {"member": "Gd", "r²SCAN+rVV10": 8.91, "r²SCAN": 8.56, "PBEsol": 10.46, "LDA": 10.55, "HSE06": 9.04}, {"member": "In", "r²SCAN+rVV10": 6.07, "r²SCAN": 5.84, "PBEsol": 6.65, "LDA": 6.67, "HSE06": 6.04}, {"member": "Ga", "r²SCAN+rVV10": 5.93, "r²SCAN": 5.7, "PBEsol": 6.61, "LDA": 6.68, "HSE06": 6.0}], "agreement": {"margin": 0.05, "all methods": {"on_each_member's_sign": {"agree": 6, "disagree": 0}, "on_each_pair's_order": {"agree": 13, "disagree": 1, "too_close_to_tell": 1}}, "r²SCAN against r²SCAN+rVV10": {"on_each_member's_sign": {"agree": 6, "disagree": 0}, "on_each_pair's_order": {"agree": 15, "disagree": 0}, "mean_difference": -0.348, "mean_absolute_difference_as_percent_of_the_mean_size": 4.2, "mean_absolute_difference_in_changes_between_members_as_percent_of_their_mean_size": 5.2}, "PBEsol against r²SCAN+rVV10": {"on_each_member's_sign": {"agree": 6, "disagree": 0}, "on_each_pair's_order": {"agree": 14, "disagree": 0, "too_close_to_tell": 1}, "mean_difference": 1.42, "mean_absolute_difference_as_percent_of_the_mean_size": 17.3, "mean_absolute_difference_in_changes_between_members_as_percent_of_their_mean_size": 34.0}, "LDA against r²SCAN+rVV10": {"on_each_member's_sign": {"agree": 6, "disagree": 0}, "on_each_pair's_order": {"agree": 13, "disagree": 1, "too_close_to_tell": 1}, "mean_difference": 1.63, "mean_absolute_difference_as_percent_of_the_mean_size": 19.8, "mean_absolute_difference_in_changes_between_members_as_percent_of_their_mean_size": 45.7}, "HSE06 against r²SCAN+rVV10": {"on_each_member's_sign": {"agree": 6, "disagree": 0}, "on_each_pair's_order": {"agree": 14, "disagree": 0, "too_close_to_tell": 1}, "mean_difference": 0.065, "mean_absolute_difference_as_percent_of_the_mean_size": 1.6, "mean_absolute_difference_in_changes_between_members_as_percent_of_their_mean_size": 7.8}}}, {"quantity": "the wurtzite phase's thickness coupling kt², in %", "methods_and_checks": ["DFT, for one domain at 0 K, from structures that the learned potential PET-MAD proposed. Each functional has its own relaxations. Against measurements, the coupling of stress-free cells in r²SCAN+rVV10 had errors of −4 to +94% (7 values) in AlN and its alloys."], "members": [{"member": "Y", "r²SCAN+rVV10": 16.4, "r²SCAN": 15.4, "PBEsol": 18.7, "LDA": 19.8, "HSE06": 17.0}, {"member": "La", "r²SCAN+rVV10": 10.6, "r²SCAN": 9.6, "PBEsol": 13.4, "LDA": 15.3, "HSE06": 10.5}, {"member": "Lu", "r²SCAN+rVV10": 17.5, "r²SCAN": 16.4, "PBEsol": 19.6, "LDA": 21.0, "HSE06": 17.9}, {"member": "Gd", "r²SCAN+rVV10": 13.8, "r²SCAN": 12.9, "PBEsol": 15.8, "LDA": 16.8, "HSE06": 14.2}, {"member": "In", "r²SCAN+rVV10": 9.4, "r²SCAN": 8.8, "PBEsol": 9.8, "LDA": 10.5, "HSE06": 9.5}, {"member": "Ga", "r²SCAN+rVV10": 9.7, "r²SCAN": 9.0, "PBEsol": 10.4, "LDA": 11.2, "HSE06": 10.0}], "agreement": {"margin": 0.15, "all methods": {"on_each_member's_sign": {"agree": 6, "disagree": 0}, "on_each_pair's_order": {"agree": 15, "disagree": 0}}, "r²SCAN against r²SCAN+rVV10": {"on_each_member's_sign": {"agree": 6, "disagree": 0}, "on_each_pair's_order": {"agree": 15, "disagree": 0}, "mean_difference": -0.883, "mean_absolute_difference_as_percent_of_the_mean_size": 6.8, "mean_absolute_difference_in_changes_between_members_as_percent_of_their_mean_size": 5.5}, "PBEsol against r²SCAN+rVV10": {"on_each_member's_sign": {"agree": 6, "disagree": 0}, "on_each_pair's_order": {"agree": 15, "disagree": 0}, "mean_difference": 1.72, "mean_absolute_difference_as_percent_of_the_mean_size": 13.3, "mean_absolute_difference_in_changes_between_members_as_percent_of_their_mean_size": 26.5}, "LDA against r²SCAN+rVV10": {"on_each_member's_sign": {"agree": 6, "disagree": 0}, "on_each_pair's_order": {"agree": 15, "disagree": 0}, "mean_difference": 2.87, "mean_absolute_difference_as_percent_of_the_mean_size": 22.2, "mean_absolute_difference_in_changes_between_members_as_percent_of_their_mean_size": 38.2}, "HSE06 against r²SCAN+rVV10": {"on_each_member's_sign": {"agree": 6, "disagree": 0}, "on_each_pair's_order": {"agree": 15, "disagree": 0}, "mean_difference": 0.283, "mean_absolute_difference_as_percent_of_the_mean_size": 2.5, "mean_absolute_difference_in_changes_between_members_as_percent_of_their_mean_size": 7.1}}}, {"quantity": "the wurtzite phase's C33, in GPa", "methods_and_checks": ["DFT, for one domain at 0 K, from structures that the learned potential PET-MAD proposed. Each functional has its own relaxations. Against measurements, the stiffness of stress-free cells in r²SCAN+rVV10 had errors of −16 to +14% (19 values) in AlN and its alloys."], "members": [{"member": "Y", "r²SCAN+rVV10": 224.0, "r²SCAN": 225.0, "PBEsol": 201.0, "LDA": 209.0, "HSE06": 221.0}, {"member": "La", "r²SCAN+rVV10": 233.0, "r²SCAN": 235.0, "PBEsol": 208.0, "LDA": 212.0, "HSE06": 234.0}, {"member": "Lu", "r²SCAN+rVV10": 223.0, "r²SCAN": 225.0, "PBEsol": 201.0, "LDA": 207.0, "HSE06": 221.0}, {"member": "Gd", "r²SCAN+rVV10": 232.0, "r²SCAN": 233.0, "PBEsol": 210.0, "LDA": 218.0, "HSE06": 230.0}, {"member": "In", "r²SCAN+rVV10": 282.0, "r²SCAN": 282.0, "PBEsol": 262.0, "LDA": 273.0, "HSE06": 282.0}, {"member": "Ga", "r²SCAN+rVV10": 298.0, "r²SCAN": 299.0, "PBEsol": 275.0, "LDA": 286.0, "HSE06": 296.0}], "agreement": {"margin": 1.5, "all methods": {"on_each_member's_sign": {"agree": 6, "disagree": 0}, "on_each_pair's_order": {"agree": 13, "disagree": 1, "too_close_to_tell": 1}}, "r²SCAN against r²SCAN+rVV10": {"on_each_member's_sign": {"agree": 6, "disagree": 0}, "on_each_pair's_order": {"agree": 13, "disagree": 0, "too_close_to_tell": 2}, "mean_difference": 1.17, "mean_absolute_difference_as_percent_of_the_mean_size": 0.5, "mean_absolute_difference_in_changes_between_members_as_percent_of_their_mean_size": 2.4}, "PBEsol against r²SCAN+rVV10": {"on_each_member's_sign": {"agree": 6, "disagree": 0}, "on_each_pair's_order": {"agree": 13, "disagree": 0, "too_close_to_tell": 2}, "mean_difference": -22.5, "mean_absolute_difference_as_percent_of_the_mean_size": 9.0, "mean_absolute_difference_in_changes_between_members_as_percent_of_their_mean_size": 5.3}, "LDA against r²SCAN+rVV10": {"on_each_member's_sign": {"agree": 6, "disagree": 0}, "on_each_pair's_order": {"agree": 13, "disagree": 0, "too_close_to_tell": 2}, "mean_difference": -14.5, "mean_absolute_difference_as_percent_of_the_mean_size": 5.8, "mean_absolute_difference_in_changes_between_members_as_percent_of_their_mean_size": 13.3}, "HSE06 against r²SCAN+rVV10": {"on_each_member's_sign": {"agree": 6, "disagree": 0}, "on_each_pair's_order": {"agree": 13, "disagree": 0, "too_close_to_tell": 2}, "mean_difference": -1.33, "mean_absolute_difference_as_percent_of_the_mean_size": 0.7, "mean_absolute_difference_in_changes_between_members_as_percent_of_their_mean_size": 4.7}}}]}